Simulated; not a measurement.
{"formula": "Ba6Mg7F26", "space_group": "Immm", "property": "large polarons", "method": {"name": "r²SCAN, by Fröhlich's model and Feynman's solution of it, from the band masses, the Born charges and the vibrations at Γ", "program": "dft", "known_error": "In our tests on six simple semiconductors and halides, the electrons' coupling lay within 20% of the value that follows from measurements in five (listed by Devreese, arXiv:cond-mat/0004497) and was half of it in CuCl (whose measured phonon we took from memory), and holes, edges of d or f bands and compounds of Pb, Bi or Po weren't tested."}, "notes": ["Masses are in electron masses, at the polar phonons' energy from each band edge, and α is the Fröhlich coupling. The model leaves out short-range forces, which can trap a carrier whatever its α.", "Here k is in the reciprocal vectors of the cell that is given.", "The remaining notes are on the crystal's structure and ground state.", "The gap of a halide in r²SCAN is typically 25 to 35% too narrow, by our tests."], "caution": "Some of these results are doubtful; see the notes after them.", "values": {"electron_frohlich_coupling": 4.78, "electron_polaron_binding_meV": 208, "electron_polaron_mass_m_e": 1.8, "hole_frohlich_coupling": 20.5, "hole_polaron_binding_meV": null, "hole_polaron_mass_m_e": null, "mean_longitudinal_polar_phonon_meV": 40}, "structure": {"cell": {"a": 5.834, "b": 12.132, "c": 15.038}, "sites": [["Ba", "4i", 0, 0, 0.1468], ["Ba", "8l", 0, 0.2395, 0.351], ["Mg", "2b", 0, 0.5, 0.5], ["Mg", "4f", 0.2532, 0.5, 0], ["Mg", "4g", 0, 0.2323, 0], ["Mg", "4j", 0.5, 0, 0.2789], ["F", "4i", 0, 0, 0.4113], ["F", "4j", 0.5, 0, 0.1303], ["F", "4j", 0.5, 0, 0.4108], ["F", "8l", 0, 0.2193, 0.1274], ["F", "8n", 0.2507, 0.1123, 0], ["F", "8n", 0.2562, 0.3367, 0], ["F", "16o", 0.2322, 0.3865, 0.2421]], "relaxed_in": "r²SCAN", "starting_structure": "a calculated one from the Materials Project"}, "ground_state": {"method": "r²SCAN", "program": "dft", "energy_above_hull_meV_per_atom": 1, "magnetic_order": "none"}, "notes_on_the_results": {"notes": ["ε∞ is 2.27 and ε₀ is 10.8, and 1/ε∞ − 1/ε₀, as a mean over directions, is 0.348. The longitudinal polar modes that screen most lie between 17 and 71 meV. One mean stands for them only roughly.", "Electrons, at Γ: the conductivity mass is 0.52, and α uses ⟨√m⟩² = 0.52. Summed over the polar modes, α is 4.78, and with a mean phonon of 40 meV the length √(ħ/2mω) is 13.5 Å. The polaron is bound by 208 meV, and its mass is 1.8.", "Holes, at a point near k = (0, 0, 0.5): the conductivity mass is 7.8, and α uses ⟨√m⟩² = 9.5. Summed over the polar modes, α is 20.55, and with a mean phonon of 40 meV the length √(ħ/2mω) is 3.1 Å. The polaron is bound by 1930 meV, and its mass is 46000. With the band's anisotropy, the coupling adds to the polaron's mass, to first order, as α = 30.77 would in a round band. By direction and band, the masses run from about 2.3 to 38 or more, so one mass stands for them only roughly. The polaron's binding and mass count as no value, since so strongly coupled a carrier may well trap itself and hop, which a large polaron's model doesn't describe.", "Each band within 0.12 eV of an edge is calculated out to 0.4 Å⁻¹ from it, and interpolated smoothly between the calculated directions. The conductivity mass is from the carriers' mean squared speed in those bands, by Boltzmann's weights. Their kT is set to two fifths of the phonons' energy, so that a parabolic band's current would be carried at that energy.", "For the coupling and the range of masses, a band is taken as a parabola in each direction, which understates α and the polaron's mass where it flattens further out. Where it doesn't reach the phonons' energy, the parabola is fitted where it comes nearest to that, and is rough. In the coupling, a split-off band counts by its Boltzmann factor at 300 K, or is left out if it's over 0.04 eV away and flat in some direction. A polaron's mass is the conductivity mass times the factor that Feynman's whole solution gives for the ellipsoid that best fits its band.", "The lowest vibration at Γ, at 9 cm⁻¹, is too near zero to tell whether the crystal would distort."]}, "run_times": {"this_property": ["r²SCAN DFPT Γ-point phonons, permittivity and Born charges with their ground state (39 atoms, 24 k-points, further k-points of its own for the field's response): 12 min on 4 vCPUs (Intel Xeon Platinum 8488C).", "r²SCAN single point with band energies, 2 runs (39 atoms, 24 k-points): 26 s (bands at 56 k-points) and 43 s (bands at 105 k-points) on 16 vCPUs.", "Together these used 67 vCPU-minutes."]}}